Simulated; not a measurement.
{"property": "core-level binding energies and their shifts (XPS)", "surface": "hydroxylated monoclinic HfO₂(-111), with 2.3 terminal OH and 2.3 bridging OH per nm²", "species": "Al(NMe2)3 (tris(dimethylamido)aluminium), adsorbed whole. 2 of its N are each bonded to 1 Hf of the surface; its Al is bonded to 1 O of the surface.", "structure_from": "r²SCAN+rVV10 in our DFT code relaxed it, after a search with a learned potential. It's the lowest structure found in which the adsorbate stays whole, and its reactions, which may lead lower, weren't searched for. In that functional it lies at -3.57 eV from the clean slab and the free adsorbate.", "series": ["Core levels after adsorption of compounds of Al on hydroxylated monoclinic HfO₂(-111), with 2.3 terminal OH and 2.3 bridging OH per nm², changing the ligands", "Core levels after adsorption of Al(NMe2)3 on hydroxylated crystalline oxides, changing the oxide", "Core levels after adsorption of Al(NMe2)3 on the metals, nitrides and oxides that meet in selective deposition, changing the surface", "Core levels after adsorption of Al(NMe2)3 on monoclinic HfO₂(-111), changing how the surface is ended"], "slab": "The slab was cut from the bulk crystal, with 3 trilayers, of which the lowest is held. Water was split on it, at places that were sought with the learned potential PET-MAD and ranked in r²SCAN+rVV10. Its back has the same ending, which is held too. Here its cell has 30 H, 78 O, 36 Hf, Al, 6 C and 3 N in all, on 1.31 nm², which makes 0.76 of the added species per nm². A terminal OH can lean over to bridge two Hf at almost no change of energy, so an adsorbate can move it. On the like face of ZrO₂ every OH is bridging.", "definition": "A binding energy is the energy that takes one electron out of that atom's core shell, with the other electrons relaxed and the nuclei held, as in the main line of an X-ray photoelectron spectrum (XPS). It counts from the clean face's vacuum level, with the substrate's own lines held where they are on the clean face, as spectra are aligned in practice. A measured spectrum counts from the sample's Fermi level, and so lies several eV lower, so it's the distances between the lines here, the substrate's included, that compare with one. A shift is this line less the other, so that a positive one is a higher binding energy. Its initial-state part is the change in the depth of the shell's Kohn–Sham level without a hole, and its final-state part is the rest, which is negative where the hole is better screened. Satellites, multiplets and vibrations are left out.", "method": "Plane-wave PAW DFT in VASP 6.6.1, in r²SCAN, HSE06 and PBEsol, all on that one structure, with a cutoff of 450 eV, real-space projectors, Gaussian smearing of 0.05 eV, the Γ point, and the Coulomb kernel cut off across the vacuum. The PAW files are H, O, Hf_sv_GW, Al_GW, C and N_GW. Each energy is the difference of two self-consistent total energies, with and without the hole (ΔSCF). The hole is spherical and has no spin, and the rest of the core is frozen. The runs have no spin. The electron leaves the slab. Our own classical correction turns the thin slab, with a hole in every cell, into a thick solid with one hole. It treats the hole as a charge in a layered dielectric (after Komsa and Pasquarello, Phys. Rev. Lett. 110, 095505, 2013), whose permittivity is the slab's own answer to a field in r²SCAN. With a hole the bands' fillings are held, with few or no empty bands, so VASP's warnings of too few bands and of their order are expected. The energy is minimised until a step gains under 3 meV, or for at most 16 steps (twice, if those still gain over 30), in PBEsol from the ground state's orbitals, and then in each other functional from the last one's. That aims at the state which grows out of the ground state, though where the hole pulls an empty level down, electrons can drift into it. Charges are Bader's, from critic2, and count the hole's own. They're only a rough guide to a shift, since a hole makes its atom's basin swell, and the border between two atoms of one element moves easily. So a species' gain of Bader electrons overstates what the hole draws from the slab, most of all where its atom is bonded to the surface. A bond here is a distance within about 0.4 Å of the sum of two covalent radii.", "scale": "The calculation gives only differences, so each functional is made to match one measured line of each element, which no shift depends on: Al 2p3/2 at 72.7 eV from the Fermi level in aluminium (as given by Preobrajenski et al., 2021), with HSE06 made to match r²SCAN on AlCl3 gas instead; N 1s at 405.52 eV in NH3 gas (as given by Jana and Herbert, 2023); C 1s at 290.84 eV in CH4 gas (as given by Wang and Chong, 2025); Hf 4f7/2 at 14.2 eV from the Fermi level in hafnium (as given by the X-Ray Data Booklet), with HSE06 made to match r²SCAN on HfCl4 gas instead; O 1s at 539.9 eV in H2O gas (as given by Ozaki et al., 2016). ", "known_errors": "Our lab check was on OH, water and small molecules on oxides, half of them on TiO₂. r²SCAN missed 14 measured shifts between two lines of one element in one sample by 0.30 eV on average, or 11% of their mean size (HSE06 by 0.31 eV and PBEsol by 0.29 eV), and by 1.1 at most, and had the right sign in 14 of the 14 of 0.2 eV or more. It missed 4 distances between lines of unlike elements by 0.34 eV on average, or 0.16% (HSE06 by 0.26 eV and PBEsol by 0.53 eV), and by 0.5 at most. That met our own marks. It had no case like this one, with such a species on this sort of substrate, so these values' errors may be larger. A transition metal's own line in a compound is less sure: r²SCAN missed 6 measured shifts of Ti, Cr, Fe and Co between gases by 0.45 eV on average, or 18% (HSE06 by 0.30 eV). The scale of Al and Hf is set in a metallic crystal, and carries over to other materials less well. On such scales r²SCAN's binding energies of gases were off from measurements by -0.1 to +0.1 eV for Sn, -1.2 to -0.3 eV for Ti, -1.1 to -0.3 eV for Cr, +0.3 to +0.4 eV for Fe and +0.2 to +0.9 eV for Co (at most 0.3%), and no other element was tested. A distance between such a line and another element's has that error too, and shifts between like compounds should be surer. On the molecules by which we chose the PAW files, r²SCAN's shifts differed on average from those of all-electron PySCF, whose whole core relaxes, by 0.15 eV for Al (6%; 6 molecules; 0.09 eV in the final-state part alone), 0.04 eV for N (1%; 8 molecules; 0.02 eV in the final-state part alone), 0.05 eV for C (1%; 10 molecules; 0.03 eV in the final-state part alone), 0.04 eV for Hf (2%; 3 molecules; 0.25 eV in the final-state part alone) and 0.03 eV for O (2%; 8 molecules; 0.05 eV in the final-state part alone). In tests on a few insulators and semiconductors, a line moved by 0.03 eV on average and 0.16 at most with the holes twice as far apart, at the same coverage (21 holes, in PBEsol); by 0.03 eV on average and 0.10 at most with a thicker slab (9 holes, in PBEsol); by 0.01 eV on average and 0.08 at most with a finer k-mesh (15 holes, in PBEsol); by 0.03 eV on average and 0.13 at most with a cutoff of 600 eV and exact projectors (9 holes, in r²SCAN). Between our thin slabs of one compound, the distance of the substrate's own lines from each other varies by up to about 0.4 eV (0.7 in SrTiO₃). No shift of a surface species from a free molecule was checked against measurements, and such a one also has the error of the face's vacuum level. The lines are for this coverage, and include the field of the species in the other cells. In three PBEsol tests outside metals, a quarter of the coverage moved a line by 0.14 to 0.37 eV, or 14 to 27% of the species' change to the vacuum level. A line also depends on its structure: bonds 0.02 Å shorter moved one molecule's Hf 4f by 0.22 eV.", "substrate": {"about": "Its own lines are of a hole on one atom near the clean slab's middle, which is only 5 Å under its outermost atoms, moved by their initial-state shifts to the mean of that element's atoms there.", "binding_energy_eV": {"Hf 4f7/2": {"r²SCAN": 21.33, "HSE06": 21.31, "PBEsol": 20.97}, "O 1s": {"r²SCAN": 535.2, "HSE06": 535.2, "PBEsol": 535.35}}, "standard_deviation_of_those_atoms'_levels_in_r²SCAN_eV": {"Hf": 0.05, "O": 0.21}, "electronic_permittivity_in_the_slab's_middle_in_r²SCAN": 4.5, "change_of_the_vacuum_level_from_the_clean_face's_in_r²SCAN_eV": -0.16}, "lines": [{"line": "Al 2p3/2", "atom": "Al1", "which_is": "Al in Al(NMe2)3, bonded to 3 N, and to O of the surface", "atoms_like_it_with_itself": 1, "bond_lengths_ang": {"N": [1.83, 1.93, 1.96], "surface O": [1.81]}, "height_over_the_clean_face's_outermost_heavy_atom_ang": 0.9, "binding_energy_eV": {"r²SCAN": 78.33, "HSE06": 78.29, "PBEsol": 78.14}, "shifts": [{"from": "free Al(NMe2)3's Al bonded to 3 N", "eV": {"r²SCAN": -0.34, "HSE06": -0.39, "PBEsol": -0.42}, "initial-state_part_in_r²SCAN_eV": 0.71, "final-state_part_in_r²SCAN_eV": -1.05}], "in_r²SCAN": {"bader_charge_without_and_with_the_hole_e": [2.43, 2.75], "species'_gain_of_bader_electrons_with_the_hole": 0.24, "correction_for_the_hole's_images_already_included_eV": 2.76}}, {"line": "N 1s", "atom": "N2", "which_is": "N in Al(NMe2)3, bonded to 2 C and Al, and to Hf of the surface", "atoms_like_it_with_itself": 2, "bond_lengths_ang": {"C": [1.48, 1.49], "Al": [1.93], "surface Hf": [2.39]}, "height_over_the_clean_face's_outermost_heavy_atom_ang": 0.6, "binding_energy_eV": {"r²SCAN": 402.95, "HSE06": 403.03, "PBEsol": 403.09}, "shifts": [{"from": "free Al(NMe2)3's N bonded to 2 C and Al", "eV": {"r²SCAN": -0.49, "HSE06": -0.42, "PBEsol": -0.51}, "initial-state_part_in_r²SCAN_eV": 0.78, "final-state_part_in_r²SCAN_eV": -1.27}], "in_r²SCAN": {"bader_charge_without_and_with_the_hole_e": [-1.44, -1.28], "species'_gain_of_bader_electrons_with_the_hole": 0.18, "range_of_the_like_atoms'_initial-state_shifts_from_this_one_eV": [0.0, 0.19], "correction_for_the_hole's_images_already_included_eV": 2.7}}, {"line": "C 1s", "atom": "C3", "which_is": "C in Al(NMe2)3, bonded to 3 H and N", "atoms_like_it_with_itself": 6, "bond_lengths_ang": {"H": [1.09, 1.09, 1.1], "N": [1.49]}, "height_over_the_clean_face's_outermost_heavy_atom_ang": 1.1, "binding_energy_eV": {"r²SCAN": 289.7, "HSE06": 289.74, "PBEsol": 289.66}, "shifts": [{"from": "free Al(NMe2)3's C bonded to 3 H and N", "eV": {"r²SCAN": -1.35, "HSE06": -1.32, "PBEsol": -1.37}, "initial-state_part_in_r²SCAN_eV": -0.04, "final-state_part_in_r²SCAN_eV": -1.31}], "in_r²SCAN": {"bader_charge_without_and_with_the_hole_e": [0.24, -0.82], "species'_gain_of_bader_electrons_with_the_hole": 0.14, "range_of_the_like_atoms'_initial-state_shifts_from_this_one_eV": [-0.01, 0.36], "correction_for_the_hole's_images_already_included_eV": 2.75}}, {"line": "N 1s", "atom": "N4", "which_is": "N in Al(NMe2)3, bonded to 2 C and Al", "atoms_like_it_with_itself": 1, "bond_lengths_ang": {"C": [1.44, 1.44], "Al": [1.83]}, "height_over_the_clean_face's_outermost_heavy_atom_ang": 2.6, "binding_energy_eV": {"r²SCAN": 402.15, "HSE06": 402.18, "PBEsol": 402.31}, "shifts": [{"from": "free Al(NMe2)3's N bonded to 2 C and Al", "eV": {"r²SCAN": -1.28, "HSE06": -1.27, "PBEsol": -1.28}, "initial-state_part_in_r²SCAN_eV": -0.5, "final-state_part_in_r²SCAN_eV": -0.78}], "in_r²SCAN": {"bader_charge_without_and_with_the_hole_e": [-1.47, -1.29], "species'_gain_of_bader_electrons_with_the_hole": 0.14, "correction_for_the_hole's_images_already_included_eV": 3.0}}, {"line": "Hf 4f7/2", "atom": "Hf5", "which_is": "surface Hf bonded to 6 O, and to N of the species", "atoms_like_it_with_itself": 2, "bond_lengths_ang": {"O": [2.08, 2.13, 2.16, 2.16, 2.17, 2.2], "species N": [2.37]}, "height_over_the_clean_face's_outermost_heavy_atom_ang": -1.5, "doubt": "Its energy was slow to settle, probably as electrons drifted into a level that the hole pulls down. So every functional's value may include some or all of that transfer, and a measured line may be split, or lie higher. ", "binding_energy_eV": {"r²SCAN": 21.34, "HSE06": 21.4, "PBEsol": 21.0}, "shifts": [{"from": "the substrate's own line", "eV": {"r²SCAN": 0.02, "HSE06": 0.09, "PBEsol": 0.03}, "initial-state_part_in_r²SCAN_eV": -0.01, "final-state_part_in_r²SCAN_eV": 0.03}], "in_r²SCAN": {"bader_charge_without_and_with_the_hole_e": [2.66, 2.75], "correction_for_the_hole's_images_already_included_eV": 2.51}}, {"line": "O 1s", "atom": "O6", "which_is": "surface O bonded to H and Hf, and to Al of the species", "atoms_like_it_with_itself": 1, "bond_lengths_ang": {"H": [0.97], "Hf": [2.14], "species Al": [1.81]}, "hydrogen_bonds": ["donated to O, 2.05 Å from the H"], "height_over_the_clean_face's_outermost_heavy_atom_ang": 0.0, "binding_energy_eV": {"r²SCAN": 537.05, "HSE06": 537.03, "PBEsol": 537.01}, "shifts": [{"from": "the substrate's own line", "eV": {"r²SCAN": 1.85, "HSE06": 1.83, "PBEsol": 1.67}, "initial-state_part_in_r²SCAN_eV": 0.6, "final-state_part_in_r²SCAN_eV": 1.25}], "in_r²SCAN": {"bader_charge_without_and_with_the_hole_e": [-1.45, -0.94], "correction_for_the_hole's_images_already_included_eV": 2.61}}], "agreement_of_the_functionals": {"shifts_whose_sign_they_agree_on": 5, "shifts_whose_sign_they_disagree_on": 0, "other_shifts_within_0.1_eV_of_zero_in_one_or_more": 1, "their_mean_span": "0.08 eV, or 9% of the shifts' mean size"}, "clean_face's_top_atoms'_binding_energies_in_r²SCAN_eV": ["O bonded to H and Hf, 0.0 Å deep: 535.96", "Hf bonded to 7 O, 1.9 Å deep: 21.28", "Hf bonded to 7 O, 2.2 Å deep: 21.59", "O bonded to H and 2 Hf, 0.6 Å deep: 536.22", "O bonded to 3 Hf, 1.3 Å deep: 534.75", "O bonded to 3 Hf, 1.2 Å deep: 535.15", "Hf bonded to 6 O, 1.9 Å deep: 21.52", "O bonded to 4 Hf, 2.8 Å deep: 535.51", "O bonded to 3 Hf, 2.0 Å deep: 534.75", "O bonded to 3 Hf, 1.7 Å deep: 535.11", "O bonded to 3 Hf, 3.2 Å deep: 535.19"], "structure": {"about": "In Å, with z along the outward normal. The atoms with lines are numbered, and the rest of the species and the slab's nearest atoms follow.", "cell_ang": [[11.87, 0.0, 0.0], [-4.945, 11.033, 0.0], [0.0, 0.0, 26.0]], "atoms": ["Al1 0.00 0.00 0.00", "N2 1.09 -1.56 -0.30", "C3 2.46 -1.25 0.20", "N4 -0.62 -0.10 1.72", "Hf5 1.45 2.14 -2.44", "O6 -1.55 -0.07 -0.93", "C 0.62 -2.72 0.48", "H 3.12 -2.10 0.05", "H 2.87 -0.39 -0.33", "H 2.44 -1.03 1.27", "H -0.43 -2.94 0.26", "H 0.71 -2.53 1.56", "H 1.22 -3.61 0.25", "C 1.74 2.15 0.79", "N 0.70 1.82 -0.21", "C -0.47 2.67 0.16", "H 1.33 2.06 1.80", "H 2.08 3.19 0.66", "H 2.60 1.50 0.70", "H -0.19 3.73 0.15", "H -1.31 2.54 -0.53", "H -0.82 2.40 1.16", "C 0.16 -0.29 2.91", "C -2.00 0.12 2.09", "H 1.23 -0.40 2.69", "H -0.14 -1.19 3.48", "H 0.07 0.56 3.61", "H -2.62 0.35 1.22", "H -2.11 0.96 2.80", "H -2.44 -0.76 2.60", "H -2.23 -0.73 -0.74", "O 2.74 3.71 -2.85", "O 2.47 1.17 -4.04", "Hf -1.51 0.56 -2.98", "O 0.52 0.19 -2.36", "O 3.27 1.35 -1.59", "O -0.29 2.19 -3.72", "O -1.06 7.16 -0.96", "O 0.41 4.05 -2.13", "H 3.78 2.09 -1.17", "Hf 0.97 -1.87 -2.67", "O -0.29 -3.49 -2.11", "H -0.22 7.08 -0.50", "O -2.60 2.38 -2.68", "O 3.02 -1.30 -2.68", "O -3.48 -0.01 -2.81", "O -2.44 4.97 -1.57", "H -1.90 5.72 -1.18", "O -3.15 -2.40 -1.50", "O 4.50 3.65 -0.90", "O -1.11 -1.45 -3.53", "Hf -1.38 3.99 -3.18", "O 2.09 -3.68 -2.83", "Hf 4.19 0.31 -3.18"]}, "run_times": ["the ground state of a slab in VASP, in PBEsol and then r²SCAN and then HSE06, with its answer to a field (154 atoms): 3,294 s on 16 vCPUs (Intel Xeon).", "a core hole of a slab in VASP, in PBEsol and then r²SCAN and then HSE06, 6 runs (154 atoms): 2,578 to 3,969 s each on 16 vCPUs (AMD EPYC, Intel Xeon)."]}